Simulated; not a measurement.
{"formula": "Co3Ir5", "space_group": "Cmmm", "property": "plasma frequency and Fermi velocity", "method": {"name": "r²SCAN", "program": "The DFT code and BoltzTraP2 26.3.1", "known_error": "In our tests on 28 metals, its plasma frequencies missed the measured ones by 13% in the median and were mostly too high, most of all in the magnets Fe and FeSn, at 1.7 and 2.6 times the measured."}, "notes": ["The sums over the Fermi surface are at 300 K, without spin–orbit coupling, averaged over magnetic domains. The plasma frequency is Drude's, unscreened. All electrons are taken to have one mean free path λ, which isn't calculated. Correlations that make electrons heavier are left out.", "These are the figures of the magnetic order that is given, and can change much with that order.", "The remaining notes are on the crystal's structure and ground state.", "r²SCAN puts the magnetic metals Cr, Fe and Co too low in energy beside many of their compounds, so one that has been made can seem unstable, most of all where that element is among its competing phases.", "r²SCAN can give a metal moments that are too large, or that the real one lacks, and can choose the wrong order."], "caution": "Some of these results are doubtful; see the notes after them.", "structure": {"cell": {"a": 7.336, "b": 7.609, "c": 3.774}, "sites": [["Co", "2a", 0, 0, 0], ["Co", "4j", 0, 0.256, 0.5], ["Ir", "2b", 0.5, 0, 0], ["Ir", "4e", 0.25, 0.25, 0], ["Ir", "4h", 0.2423, 0, 0.5]], "relaxed_in": "r²SCAN", "starting_structure": "a calculated one from the Alexandria database"}, "values": {"plasma_frequency_eV": 3.26, "rms_fermi_velocity_1e5_m_per_s": 2.42, "resistivity_times_mean_free_path_1e-16_ohm_m2": 13.0, "lowest_plasma_frequency_eV": 2.79, "highest_plasma_frequency_eV": 3.51, "resistivity_times_mean_free_path_along_best_axis_1e-16_ohm_m2": 11.7, "resistivity_times_mean_free_path_along_worst_axis_1e-16_ohm_m2": 15.9}, "ground_state": {"method": "r²SCAN", "program": "dft", "energy_above_hull_meV_per_atom": 61, "magnetic_order": "antiferromagnetic"}, "notes_on_the_results": {"notes": ["The plasma frequency is 3.51 eV along b, 3.43 along c and 2.79 along a, with a root mean square of 3.26. On their own k-mesh, these sums have 0.91 states per eV and atom at the Fermi level.", "The resistivity times λ is 11.7 × 10⁻¹⁶ Ω m² along b, 12.1 along c and 15.9 along a, with a harmonic mean of 13.0.", "A check of the slopes at some points suggests that the interpolation makes the plasma frequency about 4% too low.", "The remaining notes are on the crystal's structure and ground state.", "Another structure of this formula, one from Alexandria in space group C2/c, lies 18 meV per atom below the crystal.", "In its magnetic order, a distortion shifts atoms by up to 0.02 Å, which is averaged out in the structure that is given."]}, "run_times": {"this_property": ["r²SCAN single point with band energies, 68 runs (16 atoms, 500 k-points, spin-polarised): from 73 s (bands at 356 k-points) to 3.6 min (bands at 354 k-points) on 16 vCPUs, summing to 2.2 h.", "BoltzTraP2, band interpolation and Boltzmann transport, 4 runs (16 atoms, 26 bands): from 8 s (100 irreducible k-points) to 42 s (2,112 irreducible k-points) on 4 vCPUs, summing to 72 s.", "BoltzTraP2, band interpolation and Boltzmann transport, 2 runs (16 atoms, 26 bands): 2.3 min (6,014 irreducible k-points) and 17 min (12,455 irreducible k-points) on 32 vCPUs (AMD EPYC).", "Together these used 45 vCPU-hours."]}}